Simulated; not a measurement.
{"formula": "Co5NiAl6", "space_group": "Cmmm", "property": "magnetic moments under pressure", "method": {"name": "r²SCAN, from cells of slightly less and more volume with the shape and atoms relaxed, at 0 K", "program": "dft", "known_error": "In our tests of r²SCAN on three strongly magnetic metals, the net moment's fall with pressure was within 12% of the measured one in two of them, but three times too small in YFe₂, and in 29 crystals whose d ln m/d ln V was 1 or more, another meta-GGA found no magnetic order in half, and typically differed by a factor of two in the rest."}, "notes": ["The remaining notes are on the crystal's structure and ground state.", "r²SCAN puts the magnetic metals Cr, Fe and Co too low in energy beside many of their compounds, so one that has been made can seem unstable, most of all where that element is among its competing phases.", "r²SCAN can give a metal moments that are too large, or that the real one lacks, and can choose the wrong order."], "values": {"log_moment_slope_with_log_volume": 2.2, "hydrostatic_bulk_modulus_GPa": 177}, "structure": {"cell": {"a": 4.046, "b": 12.139, "c": 5.62}, "sites": [["Co", "2a", 0, 0, 0], ["Co", "4i", 0, 0.3339, 0], ["Co", "4j", 0, 0.3351, 0.5], ["Ni", "2d", 0, 0, 0.5], ["Al", "4l", 0, 0.5, 0.2459], ["Al", "8n", 0, 0.1681, 0.2477]], "relaxed_in": "r²SCAN", "starting_structure": "a calculated one from the Alexandria database"}, "ground_state": {"method": "r²SCAN", "program": "dft", "energy_above_hull_meV_per_atom": 1, "magnetic_order": "ferrimagnetic"}, "notes_on_the_results": {"notes": ["With 2% less and more volume (steps of 0.02 in ln V), and the shape and atoms relaxed, in the same magnetic order, the pressure changes by +3.71 and −3.39 GPa, which is a bulk modulus of 177 GPa. Each 1% of volume changes a by 0.34%, b by 0.34% and c by 0.31%.", "The integral of the spin density's size, which is 0.40 μB per atom, changes by −4.37% when squeezed and by +4.45% when stretched, so d ln m/d ln V is 2.20. The net moment changes by +0.014 and −0.014 μB per formula unit."]}, "run_times": {"this_property": ["r²SCAN relaxation in a fixed cell, 6 runs (12 atoms, 576 k-points, spin-polarised): from 10 s (1 step) to 27 s (3 steps) on 16 vCPUs (AMD EPYC), summing to 2.1 min."]}}